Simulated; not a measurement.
{"formula": "Ba4SbAsO", "space_group": "Cmcm", "property": "infrared spectrum", "method": {"name": "r²SCAN+rVV10, from the harmonic vibrations at Γ and the Born charges, with the response to a field in r²SCAN", "program": "dft", "known_error": "In our tests of r²SCAN on 200 measured infrared and Raman lines of 41 crystals, half of the frequencies were within 1.6% and nine in ten within 7%, soft ones worst, but no intensity was compared with a measurement."}, "notes": ["Only a few kinds of bond are examined in naming a mode's motion, so it may also stretch others.", "The lines are at their harmonic, transverse frequencies, and a negative one is imaginary. Stability away from Γ wasn't calculated. Intensities are areas, averaged over directions and for a mole of the formula as it's written. A relative one has the largest as 100, and is null where symmetry forbids the line. Brackets give the direction of the field that is absorbed. Only the main shares of the kinetic energy are given.", "The values leave out spin–orbit coupling.", "The remaining notes are on the crystal's structure and ground state.", "Without spin–orbit coupling, a narrow gap in r²SCAN+rVV10 of a compound of Sb, Te, Hg or Tl can be too wide as well as too narrow.", "With spin–orbit coupling a gap in r²SCAN+rVV10 is usually too narrow, so it needn't be nearer the real one than the gap without."], "caution": "Some of these results are doubtful; see the notes after them.", "values": {"infrared_active_lines": 21, "strongest_line_cm-1": 234, "its_intensity_km_per_mol": 701, "total_intensity_km_per_mol": 3287, "highest_polar_longitudinal_frequency_cm-1": 278, "lines": [{"frequency_cm-1": -20, "symmetry": "B1u (∥ c)", "relative_intensity": 6, "raman_active": false, "kinetic_energy": "Ba 89%"}, {"frequency_cm-1": 16, "symmetry": "Au", "relative_intensity": null, "raman_active": false, "kinetic_energy": "Ba 100%"}, {"frequency_cm-1": 27, "symmetry": "B3u (∥ a)", "relative_intensity": 2, "raman_active": false, "kinetic_energy": "Ba 95%"}, {"frequency_cm-1": 38, "symmetry": "B2u (∥ b)", "relative_intensity": 25, "raman_active": false, "kinetic_energy": "Ba 68%, O 22%"}, {"frequency_cm-1": 46, "symmetry": "B1g", "relative_intensity": null, "raman_active": true, "kinetic_energy": "Ba 97%"}, {"frequency_cm-1": 52, "symmetry": "B1u (∥ c)", "relative_intensity": 7, "raman_active": false, "kinetic_energy": "Ba 92%"}, {"frequency_cm-1": 52, "symmetry": "Au", "relative_intensity": null, "raman_active": false, "kinetic_energy": "Ba 100%"}, {"frequency_cm-1": 56, "symmetry": "B3u (∥ a)", "relative_intensity": 8, "raman_active": false, "kinetic_energy": "Ba 82%, Sb 18%"}, {"frequency_cm-1": 57, "symmetry": "B3g", "relative_intensity": null, "raman_active": true, "kinetic_energy": "Ba 88%"}, {"frequency_cm-1": 58, "symmetry": "B1g", "relative_intensity": null, "raman_active": true, "kinetic_energy": "Ba 76%, Sb 23%"}, {"frequency_cm-1": 62, "symmetry": "B3g", "relative_intensity": null, "raman_active": true, "kinetic_energy": "Ba 48%, Sb 26%, As 26%"}, {"frequency_cm-1": 66, "symmetry": "B1u (∥ c)", "relative_intensity": 25, "raman_active": false, "kinetic_energy": "Ba 75%"}, {"frequency_cm-1": 67, "symmetry": "Ag", "relative_intensity": null, "raman_active": true, "kinetic_energy": "Ba 90%"}, {"frequency_cm-1": 69, "symmetry": "B3u (∥ a)", "relative_intensity": 30, "raman_active": false, "kinetic_energy": "Ba 61%, Sb 20%, As 18%"}, {"frequency_cm-1": 76, "symmetry": "B1u (∥ c)", "relative_intensity": 9, "raman_active": false, "kinetic_energy": "As 62%, Ba 25%"}, {"frequency_cm-1": 77, "symmetry": "Au", "relative_intensity": null, "raman_active": false, "kinetic_energy": "Ba 100%"}, {"frequency_cm-1": 81, "symmetry": "B1g", "relative_intensity": null, "raman_active": true, "kinetic_energy": "Sb 51%, Ba 25%, As 24%"}, {"frequency_cm-1": 86, "symmetry": "B3u (∥ a)", "relative_intensity": 8, "raman_active": false, "kinetic_energy": "As 54%, Sb 28%, Ba 16%"}, {"frequency_cm-1": 89, "symmetry": "B3g", "relative_intensity": null, "raman_active": true, "kinetic_energy": "Ba 53%, As 37%"}, {"frequency_cm-1": 89, "symmetry": "Ag", "relative_intensity": null, "raman_active": true, "kinetic_energy": "Ba 54%, Sb 35%"}, {"frequency_cm-1": 90, "symmetry": "B1u (∥ c)", "relative_intensity": 8, "raman_active": false, "kinetic_energy": "Sb 51%, Ba 47%"}, {"frequency_cm-1": 92, "symmetry": "B1g", "relative_intensity": null, "raman_active": true, "kinetic_energy": "As 71%, Sb 26%"}, {"frequency_cm-1": 93, "symmetry": "B2u (∥ b)", "relative_intensity": 16, "raman_active": false, "kinetic_energy": "Ba 74%"}, {"frequency_cm-1": 94, "symmetry": "B3u (∥ a)", "relative_intensity": 19, "raman_active": false, "kinetic_energy": "Ba 79%, Sb 15%"}, {"frequency_cm-1": 95, "symmetry": "B3g", "relative_intensity": null, "raman_active": true, "kinetic_energy": "Sb 62%, As 27%"}, {"frequency_cm-1": 102, "symmetry": "B2u (∥ b)", "relative_intensity": 32, "raman_active": false, "kinetic_energy": "Ba 54%, Sb 44%"}, {"frequency_cm-1": 107, "symmetry": "B3u (∥ a)", "relative_intensity": 5, "raman_active": false, "kinetic_energy": "Ba 85%"}, {"frequency_cm-1": 109, "symmetry": "B1u (∥ c)", "relative_intensity": 15, "raman_active": false, "kinetic_energy": "Ba 89%"}, {"frequency_cm-1": 112, "symmetry": "B2u (∥ b)", "relative_intensity": 39, "raman_active": false, "kinetic_energy": "As 68%, Ba 30%"}, {"frequency_cm-1": 113, "symmetry": "Ag", "relative_intensity": null, "raman_active": true, "kinetic_energy": "Sb 49%, Ba 47%"}, {"frequency_cm-1": 125, "symmetry": "B2u (∥ b)", "relative_intensity": 0, "raman_active": false, "kinetic_energy": "Ba 71%, Sb 24%"}, {"frequency_cm-1": 133, "symmetry": "Ag", "relative_intensity": null, "raman_active": true, "kinetic_energy": "As 86%"}, {"frequency_cm-1": 160, "symmetry": "B2u (∥ b)", "relative_intensity": 12, "raman_active": false, "kinetic_energy": "O 49%, Ba 41%"}, {"frequency_cm-1": 176, "symmetry": "B2u (∥ b)", "relative_intensity": 4, "raman_active": false, "kinetic_energy": "Ba 90%"}, {"frequency_cm-1": 178, "symmetry": "Ag", "relative_intensity": null, "raman_active": true, "kinetic_energy": "O 90%", "motion": "stretches Ba–O"}, {"frequency_cm-1": 234, "symmetry": "B1u (∥ c)", "relative_intensity": 100, "raman_active": false, "kinetic_energy": "O 89%", "motion": "stretches Ba–O"}, {"frequency_cm-1": 234, "symmetry": "B3u (∥ a)", "relative_intensity": 97, "raman_active": false, "kinetic_energy": "O 90%", "motion": "stretches Ba–O"}, {"frequency_cm-1": 375, "symmetry": "B1g", "relative_intensity": null, "raman_active": true, "kinetic_energy": "O 99%", "motion": "stretches Ba–O"}, {"frequency_cm-1": 377, "symmetry": "B3g", "relative_intensity": null, "raman_active": true, "kinetic_energy": "O 100%", "motion": "stretches Ba–O"}]}, "structure": {"cell": {"a": 7.315, "b": 17.882, "c": 7.348}, "sites": [["Ba", "4c", 0, 0.0669, 0.25], ["Ba", "4c", 0, 0.4161, 0.25], ["Ba", "8d", 0.25, 0.25, 0], ["Sb", "4c", 0, 0.6104, 0.25], ["As", "4c", 0, 0.8834, 0.25], ["O", "4c", 0, 0.2621, 0.25]], "relaxed_in": "r²SCAN+rVV10", "starting_structure": "a calculated one from the Alexandria database"}, "ground_state": {"method": "r²SCAN+rVV10", "program": "dft", "energy_above_hull_meV_per_atom": 14, "magnetic_order": "none"}, "notes_on_the_results": {"notes": ["By symmetry, the optical modes are 5Ag + 5B1g + 5B3g, seen in Raman spectra alone; 7B1u + 7B2u + 7B3u, seen in infrared spectra alone; and 3Au, seen in neither.", "The second strongest line, at 234 cm⁻¹, is 97% as strong as the strongest, so a small error could make them change places.", "The Born charges, as means over directions and each element's atoms, are 2.60 for Ba, −3.54 for Sb, −3.64 for As and −3.20 for O.", "The lowest vibration at Γ, at 20i cm⁻¹, is too near zero to tell whether the crystal would distort.", "The remaining notes are on the crystal's structure and ground state.", "The crystal lies 14 meV per atom above another structure of this formula, one from OQMD in space group I4mm."]}, "run_times": {"this_property": ["r²SCAN+rVV10 finite-difference Γ-point phonons with their ground state, 2 runs (14 atoms): 1.7 min (75 k-points) and 3.8 min (200 k-points) on 16 vCPUs (AMD EPYC).", "r²SCAN DFPT permittivity and Born charges with their ground state (14 atoms, 75 k-points, 6×6×6 k-mesh for the density and further k-points of its own for the field's response): 72 s on 16 vCPUs (AMD EPYC).", "Together these used 1.8 vCPU-hours."]}}